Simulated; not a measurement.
{"formula": "Ba2Ca3", "space_group": "Cmce", "property": "Bader charges", "method": {"name": "r²SCAN, with Bader's analysis of the density", "program": "our DFT code", "known_error": "In our tests on over 100 crystals, our DFT code's and VASP's mean charges of an element differed by 0.01 e in the median, and by about 0.3 e at most, in perchlorates, where our DFT code's match a calculation with all the electrons."}, "notes": ["Sites are numbered by element in the order of the structure's list, and are given only where an element's atoms differ by 0.05 e or more.", "A Bader charge is not an oxidation state: in a salt it's usually smaller, and in an alloy it also counts how the atoms share the space.", "Our own script averages the atoms' charges, and gives any maximum of the density on a bond between two like atoms of a non-metal or metalloid to those atoms."], "caution": "Some of these results are doubtful; see the notes after them.", "structure": {"cell": {"a": 6.398, "b": 14.338, "c": 11.734}, "sites": [["Ba", "8f", 0, 0.2122, 0.372], ["Ca", "4a", 0, 0, 0], ["Ca", "8f", 0, 0.0621, 0.6642]], "relaxed_in": "r²SCAN", "starting_structure": "a calculated one from the Alexandria database"}, "values": {"mean_charges_e": null}, "ground_state": {"method": "r²SCAN", "program": "our DFT code", "energy_above_hull_meV_per_atom": 62, "magnetic_order": "antiferromagnetic"}, "notes_on_the_results": {"notes": ["A run for this analysis departs from the ground state's: a moment differs by 0.20 μB. So one of the two isn't converged, or they are in different states. For that reason its figures, which follow, don't count as the crystal's values.", "Bader charges, in e, as each element's mean: Ba +0.63 and Ca −0.42.", "Where an element's atoms differ, their charges by site are: Ca1 +0.28 and Ca2 −0.77.", "The atoms' regions have mean volumes, in Å³, of: Ba 49.5 and Ca 56.7.", "The remaining notes are on the crystal's structure and ground state.", "Only some starts reach its moments, and DFT often gives such a metal moments that the real one lacks, so this one's may not be real."]}, "run_times": {"this_property": ["Our DFT code, r²SCAN single point with Bader charges, 2 runs (10 atoms, 240 k-points, spin-polarised): 13 to 14 min each on 16 vCPUs (AMD EPYC)."]}}